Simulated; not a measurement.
{"formula": "Y2Se2S", "space_group": "Immm", "property": "spin–orbit splittings at the band edges", "method": {"name": "r²SCAN with spin–orbit coupling", "program": "dft", "known_error": "In our tests on 11 semiconductors with no atom heavier than tellurium, r²SCAN's split-off energies were typically 5% under the measured ones (in Carrier and Wei, arXiv:cond-mat/0403409), while its gaps are usually too narrow, and its spin splittings have had only one test against measurement (Sakano et al., arXiv:1205.3005)."}, "notes": ["The bands, and so the gap, were made self-consistent with spin–orbit coupling, with no atom moved.", "The crystal has an inversion, which with time reversal keeps every level twofold, so no band's spins are split.", "Coordinates of k are in the reciprocal axes of the conventional cell.", "The remaining notes are on the crystal's structure and ground state.", "The gap in r²SCAN+rVV10 is typically 20 to 30% too narrow, by our tests."], "caution": "Some of these results are doubtful; see the notes after them.", "values": {"r²SCAN_gap_without_the_coupling_eV": 1.43, "r²SCAN_gap_with_the_coupling_eV": 1.36, "valence_top_at": "Γ", "conduction_bottom_at": "zone-boundary point k = (0, 0, 1)", "valence_spin_splitting_meV": 0, "valence_spin_splitting_coefficient_α_eV_Å": 0, "conduction_spin_splitting_meV": 0, "conduction_spin_splitting_coefficient_α_eV_Å": 0}, "structure": {"cell": {"a": 3.971, "b": 5.656, "c": 12.222}, "sites": [["Y", "4i", 0, 0, 0.1567], ["Se", "4j", 0.5, 0, 0.3223], ["S", "2b", 0, 0.5, 0.5]], "relaxed_in": "r²SCAN+rVV10", "starting_structure": "a calculated one, made by putting other elements into a structure from the Materials Project or the Crystallography Open Database and relaxing it with the learned potential PET-OMat"}, "ground_state": {"method": "r²SCAN+rVV10", "program": "dft", "energy_above_hull_meV_per_atom": 37, "magnetic_order": "none"}, "notes_on_the_results": {"notes": ["Without the coupling, the valence edge at Γ has three levels within 340 meV. With it, the second pair of levels there lies 226 meV lower than the first, and the third 530 meV lower. The closest fit to one threefold level has a split-off energy of 345 meV. That doesn't count as a value, since levels so far apart may be unrelated, and fit by chance.", "Without the coupling, the conduction edge isn't a threefold level that lies clear of the other bands, so it gets no split-off energy.", "The remaining notes are on the crystal's structure and ground state.", "The crystal lies 37 meV per atom above another structure of this formula, one built by analogy with a form of Sm₂Se₂S, in space group Cmcm."]}, "run_times": {"this_property": ["r²SCAN single point, 2 runs (5 atoms): 6 s (64 k-points) and 8 s (320 k-points) on 4 vCPUs (AMD EPYC).", "r²SCAN single point with band energies, 2 runs (5 atoms, 64 k-points): 5 s (bands at 8 k-points) and 10 s (bands at 96 k-points) on 4 vCPUs (AMD EPYC).", "r²SCAN+SOC single point with band energies (5 atoms, 64 k-points, with a search for the band edges over many further k-points): 8 s on 16 vCPUs (AMD EPYC).", "Together these used 4.1 vCPU-minutes."]}}